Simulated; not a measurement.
{"film": "Mo", "face": "Mo(321)", "precursor": "MoCl4", "co_reactants": ["B2H6"], "about": "A calculated cycle of thermal atomic layer deposition (ALD), in growth on one face of the film itself, so it says nothing of nucleation on another material. Its values are calculated, and use a measurement only where they say so. The precursor and the process may never have been tried, and volatility wasn't calculated. * marks an adsorbed species, (g) a gas and (s) a solid. Formulas show which atoms are joined, and no multiple bonds.", "caveat": "In rev-vdW-DF2's tests of this slab with Cl, CO and an adatom, a finer k-mesh than the energies' moved an energy of adsorption by up to 0.02 eV (0.9%), a wider cell (where the site was the same) by 0.010 eV (0.5%), and more held layers by 0.007 eV (0.4%), where the percentages are of those energies' mean size.", "series": ["Thermal ALD on Mo(321) with B2H6, in which the metal's precursor changes", "Thermal ALD on Mo(321) from MoCl4, in which the co-reactant changes", "Thermal ALD from MoCl4 and B2H6, in which the film or its face changes"], "conditions": "MoCl4 at 10 Pa for 2 s, then B2H6 at 100 Pa for 10 s, each followed by 5 s in vacuum. Single MoCl4 units are in equilibrium with larger molecules, which are taken to land as such units with no barrier. Single BH3 units are in equilibrium with larger molecules, which are taken to land as such units with no barrier.", "method": {"slab": "The slab was cut from the crystal at rev-vdW-DF2's lattice (a = 3.149 Å), and is 8.2 Å thick, with its lowest 45% of atoms held. It has narrow (110) terraces, between close-packed steps.", "dft": "Plane-wave PAW DFT in our DFT code. Each adsorbed fragment and each step was calculated alone on a slab about 11 to 14 Å wide. Learned potentials proposed poses and paths, and rev-vdW-DF2 gave the structures and the adsorbates' harmonic vibrations. r²SCAN+rVV10, optB88-vdW and RPBE are single points on those. optB88-vdW is close kin to rev-vdW-DF2, so their agreement shows little. RPBE has no dispersion, and can leave a molecule unbound on those structures, which acts as a false barrier to its landing, so its kinetics means little for bulky precursors.", "network": "The steps were listed by rule: the loss of each ligand, the scissions of small fragments, chosen transfers of H and of ligands, and the ways to volatile products. A step outside that list may be faster. A metal complex or silane that any of our cycles doses is taken only in the pose in which it lands, even where a step makes it on the face. Some have a form that is lower by 0.2 to about 2 eV, so such a step can be far too slow.", "rates": "Harmonic transition-state theory, on the adsorbates' own modes less a saddle's lowest, with those under 50 cm⁻¹ raised to that, and ideal gases with their full entropy. There's no tunnelling, and equivalent paths count once. Diffusion and a molecule's landing in its adsorbed state are assumed to have no barrier. An atom joins or leaves a solid, with no barrier, as a bare adatom. On a flat face a lone one usually lies well above the solid, so the last ligand may leave more easily at a real step or island. A metal atom can also do so with one of the face's O, as at a kink, and in a further run with one halogen. Either can give etching, which may or may not be real. Where DFT's layers of a compound film's own elements, or of Al or Zn, gather into islands, atoms also pass straight between those and the solids, which can speed etching as well as growth, though a step's values are a lone adatom's. Other atoms first have to leave theirs.", "simulation": "Our own mean-field rate equations, with 15 sites a nm² and nothing fitted to measurements, ran from the clean face for up to 100 cycles. Residues can go on building up for thousands, so even a growth that isn't marked as still changing may later fall, or stop. By-products never return, one with a metal, Si or B but no C or H leaves no faster than its vapour pressure in that functional allows (where it isn't also a reactant, and the calculated solids and 100 Pa of O2 can make it up; RPBE's is often many powers of ten above the others', and can give false etching), and the face keeps its structure. In a cycle, residues stay on top and block the face, and a solid that their chemical potentials favour is only noted. The precursor was also run by itself, on the steps that all its cycles on this face share, and once more with its metal's carbides, nitrides, oxides and phosphides free to grow and one atomic layer of the film within reach. Any carbon of its own can also become graphite, with no barrier, in a third such run, and in no other. In those three its own O, and its N except on a nitride, are crowded as its other fragments are. No other solid has a surface of its own, so the model can miss the growth of an oxide that ends a real window. The cycles ended sooner only where they repeated exactly, or were very slow to integrate. Any others are marked as still changing if their deposit varied by over 5% plus 0.005 atoms a nm² in the last 30, unless they swing. A swing's mean can depend on the time steps. Si or B that nothing takes up stays adsorbed, so its dose limits itself by assumption. Bare foreign adatoms that are under 1e-20 a site name no solid, unless the face also holds islands of them, or bare carbon chains.", "crowding": "A fragment's binding weakens as in DFT's layers of it, or of one with the same two or more atoms other than H, and steeply beyond the densest, which a small cell can make too sharp for a large ligand. Any other, and NH3, is raised by the layer's spreading pressure times its van der Waals footprint, and if it's volatile by at most its binding. Any attraction in DFT's layers is left out, unless single atoms gather into islands. A gas with a calculated vapour pressure counts as volatile above 1e-4 Pa, a sharp switch that can itself start or stop the growth. Only this cycle's own layers lend their curves, so another cycle on this face may crowd the same fragment differently. A molecule that may lie on top of the layer takes almost no room, so one that evaporates slowly can pile up past a layer. A metal complex's saddle is raised as its reactants are, and any other by the mean of its two sides. There are no hydrogen bonds between unlike species, so NH3 and H2O are hindered too much. In 5678 of our rev-vdW-DF2 calculations of a fragment or a saddle in a layer of another, made after this rule was chosen, the mean rise was 0.52 eV, and 0.80 eV by this rule, whose mean error was 0.50 eV (77% of the rises' mean size). 40% of those layers were of O, CO, Cl or F, and 75% on pure metals. A full layer can jam, since a step's products need their whole size in it, which can give a false lack of growth. Growth can be very sensitive to those sizes: making one residue 7% smaller cut one cycle's a hundredfold, and giving fragments that differ only in H their own sizes, in place of one, moved some onsets by over 200 K, in several functionals alike. The model also assumes that H crowds only H, that bare metal atoms crowd only each other, that a co-reactant's own O, N, halogen, Si, B, Al or Zn species crowd only each other (but for O beside a halide or oxide precursor), and that all the rest crowd each other. In DFT's layers those groups do crowd each other. The assumption stands in for a real layer's defects and for reactions on top of it, so the groups' amounts can add up to more than a real face holds. One further run has a single group. B with one or two H or halogens and no layer of its own is assumed to be crowded as B is, since by its footprint a full layer of B could never leave."}, "checks_against_measurements": ["This model missed our pass mark against published processes (70% of each outcome right, and temperatures within 50 K, better than guessing their median and 75% in order). So did an earlier version, whose cases guided its changes. It ran at its own doses, on flat faces, and is fitted to no case, but wasn't built blind to any. Growth counted, self-limited or not, at any temperature that the paper tried, unless one foreign solid stayed favoured. The figures are rev-vdW-DF2's. Its new cases are too few for a pass. Of 6 processes that grew the metal, it grew it in 3, but all of those are just old cases with one more dose. In 6 that grew an oxide or a nitride, it grew no metal, but nothing else either. For 7 precursors, its temperatures of decomposition were a mean 219 K from the published ones (42% of the absolute temperature; +162 K with its sign), or 120 K (23%; +40 K) if their carbon can become graphite, against 85 K for guessing their median. Many of the published ones are only upper bounds, and one is disputed. On the old cases, which are no test of the changes, it grew the metal in 19 of the 24 that did (RPBE in 4, and rev-vdW-DF2 in 2 if every adsorbate crowds every other), and wrongly in 3 of the 11 that didn't. It was off by 78 K (16%; +58 K) in 18 lowest reported temperatures of growth, against 47 K for guessing, and by 267 K (50%; +255 K) in 8 of decomposition, or 126 K (24%; +37 K) with graphite, against 86 K. Temperatures outside 50 to 650 °C count as those ends, and without graphite 9 of the 15 precursors didn't decompose below 650 °C. Most of the processes that grew the metal burn the ligands of Ru, Rh or Ir, and none confirms the model's growth from a chloride, or of a silicide or an aluminide.", "Against the tabulated enthalpies of 26 whole reactions of 12 precursors (halides, carbonyls and RuO₄), for each molecule of precursor, the mean absolute error was 1.57 eV (47% of the mean size) in rev-vdW-DF2, 1.59 (47%) in r²SCAN+rVV10, 1.94 (57%) in optB88-vdW and 1.76 (52%) in RPBE. Every one was too far uphill in every method, so the methods' spread doesn't show this error. VASP repeated three of them in all but RPBE, and was a further 0.05 to 0.36 eV uphill (2% to 13% of the error). In rev-vdW-DF2, 93 differences between them of over 0.3 eV (5.1 on average) were 15% off, and 95% had the right sign. So rev-vdW-DF2 missed our pass mark (0.5 eV and 15%). For 3 that burn two precursors' ligands, the mean absolute error was 5.53 eV (8.9% of the mean size) in rev-vdW-DF2, 4.46 (7.1%) in r²SCAN+rVV10, 5.67 (9.1%) in optB88-vdW and 4.88 (7.8%) in RPBE. So rev-vdW-DF2 missed our pass mark (the same).", "Against 15 barriers of small molecules on Ru, Rh, Ir and NiAl, derived from measurements (three are those of functionals that match molecular beams, one of them RPBE), the mean absolute error was 0.41 eV (46% of the mean size) in rev-vdW-DF2, 0.50 (55%) in r²SCAN+rVV10, 0.35 (39%) in optB88-vdW and 0.16 (18%) in RPBE. On average rev-vdW-DF2 put the 7 from the gas 0.56 eV (77%) too low, the 5 splittings on the surface 0.29 eV (31%) too low and the 3 recombinations 0.28 eV (22%) too high. In rev-vdW-DF2, 29 differences between them of over 0.2 eV (0.87 on average) were 58% off, and 86% had the right sign. So rev-vdW-DF2 missed our pass mark (0.2 eV and 25%, with differences under 50% off and 85% right in sign). RPBE met it. Trends between faces are barely tested. No measured case had a halogen, a precursor or a large ligand, or was on Mo or a silicide.", "Against 9 binding energies of H, O and small molecules on Ru, Rh and Ir, derived from measurements, the mean absolute error was 0.33 eV (29% of the mean size) in rev-vdW-DF2, 0.49 (43%) in r²SCAN+rVV10, 0.33 (29%) in optB88-vdW and 0.29 (25%) in RPBE. In rev-vdW-DF2, all of them were too strong. RPBE's error is mostly that of NH₃ and two alkanes, which it binds too weakly or not at all. In rev-vdW-DF2, 7 differences between them of over 0.2 eV (0.61 on average) were 25% off, and 100% had the right sign. So rev-vdW-DF2 missed our pass mark (0.2 eV and 25%, with differences under 50% off and 85% right in sign). Trends between faces are barely tested. No measured case had a halogen, a precursor or a large ligand, or was on Mo or a compound."], "this_network": {"fragments": 20, "steps": {"with a saddle": 16, "with no saddle on their lowest proposed path": 3, "with an estimated top": 5, "dropped, since a fragment of theirs falls apart by itself": 2}, "layers": 4}, "how_steps_are_given": "Each functional's list is the reaction energy and the barrier (electronic, in eV), and log10 of the rate constant per second at 200, 300 and 400 °C. All are for the bare face, and count from reactants that lie apart, so crowding changes them. A rate is the constant times each reactant's coverage, and a landing's is for one site at its dose's pressure. The bonds and the prefactor are rev-vdW-DF2's, and the prefactor goes with the electronic barrier at 300 °C. The lists of fastest steps rank only scissions, chosen transfers and desorption, and not additions or most other reverse steps, which may be faster.", "cycle": {"simulation": "rev-vdW-DF2's at 300 °C", "outcome": "self-limited growth, with solid MoB favoured", "its last cycle's balance for each Mo atom, to two figures, without traces but with side reactions, which an endless supply of gas can make huge": "MoCl4(g) + 2.8 BH3(g) → Mo(s) + 0.086 BCl3(g) + BHCl2(g) + 1.7 BH2Cl(g) + 2 H2(g)", "route": "One closed route along that cycle's net flows, for one unit of Mo. Others run beside it, so its net reaction needn't be the balance.", "net": {"reaction": "MoCl4(g) + 2 BH3(g) → Mo(s) + 2 BHCl2(g) + 2 H2(g)", "electronic energy, and free energy at 200, 300 and 400 °C with each gas at 1 bar, in eV": {"rev-vdW-DF2": [-3.1, -3.57, -3.65, -3.73], "r²SCAN+rVV10": [-2.72, -3.19, -3.27, -3.35], "optB88-vdW": [-2.77, -3.25, -3.33, -3.41], "RPBE": [-2.54, -3.02, -3.1, -3.18]}, "agreement": "The functionals agree on the sign at 300 °C, where they differ by up to 0.55 eV, or 16% of its mean size.", "by_other_methods": {"about": "Enthalpy at 298 K, partly from measurement. The gases and the solid's free atoms are in each method, in Gaussians, with rev-vdW-DF2's vibrations. The atoms condense by their elements' measured enthalpies of sublimation (CRC Handbook, 2000), and a compound forms from its elements in rev-vdW-DF2. It has no spin–orbit coupling, whose lowering of a heavy atom would put deposition further downhill. No rate or simulation uses it. Against the tabulated enthalpies of 12 reductions of gaseous halides and oxides by H₂, the mean absolute error was 0.46 eV (20% of the mean size) in ωB97M-V, 0.55 (23%) in ωB97M(2) and 0.35 (15%) in CCSD(T). So ωB97M-V missed our pass mark (0.5 eV and 15%). On the 26 reactions by which the slabs' methods were checked, the mean absolute error was 0.72 eV (21% of the mean size) in ωB97M-V, 0.85 (25%) in ωB97M(2) and 0.32 (9.4%) in CCSD(T). On the 3 that burn ligands, the mean absolute error was 1.68 eV (2.7% of the mean size) in ωB97M-V, 1.68 (2.7%) in ωB97M(2) and 0.32 (2.1%) in CCSD(T) (on the 1 that gave a value). No scored case had Rh or Ir.", "enthalpy_at_25_°C_eV": {"CCSD(T)": -3.96, "ωB97M-V": -3.93, "ωB97M(2)": -3.7}}}, "doses": [{"dose": "MoCl4", "sum": "MoCl4(g) → Mo(s) + 4 Cl*", "steps": [{"step": "MoCl4(g) → MoCl4*", "rev-vdW-DF2": [-5.97, 0.0, 3.7, 3.7, 3.6], "r²SCAN+rVV10": [-6.21, 0.0, 3.7, 3.7, 3.6], "optB88-vdW": [-5.9, 0.0, 3.7, 3.7, 3.6], "RPBE": [-3.86, 0.0, 3.7, 3.7, 3.6]}, {"step": "MoCl4* → MoCl2* + 2 Cl*, with no saddle by assumption", "note": "Many starts of MoCl4* fell apart as they relaxed on the learned potential PET-MAD, so the simulation lets it split and rejoin with no saddle, beside any path that has one. DFT didn't test that.", "reaction_energy_eV": {"rev-vdW-DF2": -2.31, "r²SCAN+rVV10": -2.4, "optB88-vdW": -2.25, "RPBE": -2.63}}, {"step": "MoCl2* → MoCl* + Cl*", "rev-vdW-DF2": [-0.35, 0.17, 11.2, 11.5, 11.7], "r²SCAN+rVV10": [-0.43, 0.12, 11.7, 11.9, 12.1], "optB88-vdW": [-0.35, 0.17, 11.2, 11.5, 11.7], "RPBE": [-0.48, 0.14, 11.5, 11.7, 11.9], "bonds_at_the_saddle": "Mo–Cl 2.72 Å", "log10_prefactor": 13.0}, {"step": "MoCl* → Mo* + Cl*", "rev-vdW-DF2": [-0.07, 0.25, 10.2, 10.7, 11.0], "r²SCAN+rVV10": [-0.05, 0.3, 9.7, 10.2, 10.6], "optB88-vdW": [-0.1, 0.22, 10.5, 10.9, 11.2], "RPBE": [-0.13, 0.24, 10.3, 10.8, 11.1], "bonds_at_the_saddle": "Mo–Cl 2.88 Å", "log10_prefactor": 12.9}, {"step": "Mo* → Mo(s)", "reaction_energy_eV": {"rev-vdW-DF2": -0.52, "r²SCAN+rVV10": -0.58, "optB88-vdW": -0.5, "RPBE": -0.5}}]}, {"dose": "B2H6", "sum": "2 BH3(g) + 4 Cl* → 2 BHCl2(g) + 2 H2(g)", "steps": [{"step": "BH3(g) → BH3*", "times": "2", "rev-vdW-DF2": [-2.88, 0.0, 0.8, 2.4, 3.6], "r²SCAN+rVV10": [-3.12, 0.0, 0.1, 1.9, 3.2], "optB88-vdW": [-2.64, 0.0, 1.4, 2.9, 4.0], "RPBE": [-2.29, 0.0, 1.3, 2.9, 4.0]}, {"step": "BH3* → BH2* + H*", "times": "2", "rev-vdW-DF2": [-0.64, 0.03, 13.0, 13.1, 13.1], "r²SCAN+rVV10": [-0.73, 0.03, 13.0, 13.1, 13.1], "optB88-vdW": [-0.65, 0.05, 13.0, 13.0, 13.1], "RPBE": [-0.7, 0.04, 13.0, 13.1, 13.1], "bonds_at_the_saddle": "B–H 1.68 Å", "log10_prefactor": 13.3}, {"step": "BH2* → BH* + H*", "times": "2", "rev-vdW-DF2": [-0.11, 0.36, 10.1, 10.7, 11.0], "r²SCAN+rVV10": [-0.17, 0.35, 10.2, 10.8, 11.1], "optB88-vdW": [-0.13, 0.37, 9.9, 10.5, 10.9], "RPBE": [-0.14, 0.35, 10.2, 10.7, 11.1], "bonds_at_the_saddle": "B–H 1.79 Å", "log10_prefactor": 13.8}, {"step": "BH* → B* + H*", "times": "2", "rev-vdW-DF2": [-0.02, 0.39, 9.4, 10.1, 10.5], "r²SCAN+rVV10": [-0.1, 0.36, 9.7, 10.3, 10.7], "optB88-vdW": [-0.02, 0.42, 9.1, 9.8, 10.3], "RPBE": [-0.04, 0.39, 9.5, 10.1, 10.6], "bonds_at_the_saddle": "B–H 1.79 Å", "log10_prefactor": 13.5}, {"step": "Cl* + B* → BCl*", "times": "2", "rev-vdW-DF2": [0.77, 0.79, 4.3, 5.7, 6.7], "r²SCAN+rVV10": [0.88, 0.88, 3.3, 4.9, 6.0], "optB88-vdW": [0.8, 0.82, 3.9, 5.4, 6.5], "RPBE": [0.81, 0.85, 3.6, 5.2, 6.3], "bonds_at_the_saddle": "B–Cl 2.16 Å", "log10_prefactor": 12.6}, {"step": "BCl* + H* → BHCl*", "times": "2", "rev-vdW-DF2": [0.61, 3.5, 5.2, 6.4], "r²SCAN+rVV10": [0.73, 1.02, 2.4, 4.2, 5.6], "optB88-vdW": [0.6, 0.92, 3.5, 5.2, 6.3], "RPBE": [0.72, 1.01, 2.5, 4.4, 5.7], "bonds_at_the_saddle": "B–H 1.97 Å", "log10_prefactor": 13.2}, {"step": "BHCl* + Cl* → BHCl2*", "times": "2", "rev-vdW-DF2": [1.28, 1.35, -2.4, 0.1, 1.9], "r²SCAN+rVV10": [1.41, 1.49, -3.9, -1.1, 0.9], "optB88-vdW": [1.29, 1.34, -2.3, 0.2, 2.0], "RPBE": [1.38, 1.44, -3.4, -0.7, 1.2], "bonds_at_the_saddle": "Cl–B 2.40 Å", "log10_prefactor": 12.0}, {"step": "BHCl2* → BHCl2(g)", "times": "2", "rev-vdW-DF2": [2.51, 2.51, -9.1, -4.6, -1.4], "r²SCAN+rVV10": [2.79, 2.79, -12.1, -7.0, -3.5], "optB88-vdW": [2.4, 2.4, -8.0, -3.6, -0.6], "RPBE": [1.42, 1.42, 2.5, 5.1, 6.8], "log10_prefactor": 17.5}, {"step": "2 H* → H2*", "times": "2", "rev-vdW-DF2": [1.09, 1.13, 1.6, 3.8, 5.3], "r²SCAN+rVV10": [1.22, 1.23, 0.1, 2.6, 4.3], "optB88-vdW": [1.1, 1.15, 1.4, 3.6, 5.1], "RPBE": [1.1, 1.13, 1.5, 3.7, 5.2], "bonds_at_the_saddle": "H–H 1.11 Å", "log10_prefactor": 13.7}, {"step": "H2* → H2(g)", "times": "2", "rev-vdW-DF2": [0.44, 0.44, 10.3, 11.0, 11.5], "r²SCAN+rVV10": [0.57, 0.57, 8.9, 9.9, 10.5], "optB88-vdW": [0.41, 0.41, 10.6, 11.3, 11.8], "RPBE": [0.27, 0.27, 12.1, 12.5, 12.8], "log10_prefactor": 14.9}]}]}, "competing_reactions": {"fastest_steps_of_each_reactant_and_ligand": {"MoCl4*": [{"step": "MoCl4* → MoCl2* + 2 Cl*, with no saddle by assumption", "values": "as above"}, {"step": "MoCl4* → MoCl* + 3 Cl*", "note": "In DFT further bonds parted beyond its top. No minimum was found for MoCl3*, whose pieces stand for it.", "rev-vdW-DF2": [-2.66, 0.06, 11.8, 11.9, 12.0], "r²SCAN+rVV10": [-2.84, 0.05, 11.9, 12.0, 12.0], "optB88-vdW": [-2.6, 0.07, 11.7, 11.8, 11.9], "RPBE": [-3.11, 0.13, 11.1, 11.3, 11.5], "bonds_at_the_saddle": "Mo–Cl 2.65 Å", "log10_prefactor": 12.5}, {"step": "MoCl4* + B* → MoCl* + BCl* + 2 Cl*", "note": "No minimum was found for MoCl3*, whose pieces stand for it.", "rev-vdW-DF2": [-1.89, 1.01, 1.4, 3.2, 4.6], "r²SCAN+rVV10": [-1.96, 1.15, -0.1, 2.0, 3.5], "optB88-vdW": [-1.8, 1.05, 0.9, 2.9, 4.3], "RPBE": [-2.3, 0.86, 3.0, 4.6, 5.8], "bonds_at_the_saddle": "Mo–Cl 3.39 Å, Cl–B 1.89 Å", "log10_prefactor": 12.1}, {"step": "MoCl4* → MoCl4(g)", "rev-vdW-DF2": [5.97, 5.97, -44.8, -33.9, -26.3], "r²SCAN+rVV10": [6.21, 6.21, -47.5, -36.1, -28.2], "optB88-vdW": [5.9, 5.9, -44.1, -33.3, -25.8], "RPBE": [3.86, 3.86, -22.4, -15.4, -10.5], "log10_prefactor": 18.5}], "BH3*": [{"step": "BH3* → BH2* + H*", "values": "as above"}, {"step": "BH3* → BH3(g)", "rev-vdW-DF2": [2.88, 2.88, -14.2, -8.9, -5.1], "r²SCAN+rVV10": [3.12, 3.12, -16.8, -11.0, -6.9], "optB88-vdW": [2.64, 2.64, -11.7, -6.8, -3.4], "RPBE": [2.29, 2.29, -7.9, -3.7, -0.7], "log10_prefactor": 16.4}, {"step": "BH3* + Cl* → BH2* + HCl*", "rev-vdW-DF2": [2.14, -16.3, -10.9, -7.0], "r²SCAN+rVV10": [2.27, 3.08, -18.1, -12.3, -8.2], "optB88-vdW": [2.16, 2.86, -15.7, -10.3, -6.5], "RPBE": [2.08, 2.71, -14.1, -9.0, -5.4], "bonds_at_the_saddle": "B–H 3.06 Å, H–Cl 1.32 Å", "log10_prefactor": 14.8}]}, "the_precursor_alone": {"about": "One dose and purge of the precursor on the clean face at 400 °C, in rev-vdW-DF2's simulation.", "gases_given_off_less_taken_up_per_nm2": {"MoCl4(g)": -2.7, "MoCl3(g)": 0.024}, "left_on_each_nm2": {"Cl*": 11}, "one_of_its_routes": "MoCl4(g) → Mo(s) + 4 Cl*", "steps": [{"step": "MoCl4(g) → MoCl4*", "values": "as above"}, {"step": "MoCl4* → MoCl2* + 2 Cl*, with no saddle by assumption", "values": "as above"}, {"step": "MoCl2* → MoCl* + Cl*", "values": "as above"}, {"step": "MoCl* → Mo* + Cl*", "values": "as above"}, {"step": "Mo* → Mo(s)", "values": "as above"}]}, "by_thermodynamics": {"about": "Each reactant's most favourable overall reaction by itself or with the film, whatever its rate, among the calculated solids and this network's gases, by rev-vdW-DF2's free energy at 300 °C.", "MoCl4": {"reaction": "Mo(s) + MoCl4(g) → 2 MoCl2(s)", "electronic energy, and free energy at 200, 300 and 400 °C with each gas at 1 bar, in eV": {"rev-vdW-DF2": [-2.56, -1.34, -1.11, -0.87], "r²SCAN+rVV10": [-2.52, -1.3, -1.07, -0.83], "optB88-vdW": [-2.7, -1.48, -1.25, -1.01], "RPBE": [-1.09, 0.12, 0.36, 0.59]}, "agreement": "The functionals disagree on the sign at 300 °C, where they differ by up to 1.61 eV, or 170% of its mean size."}, "B2H6": {"reaction": "2 Mo(s) + B2H6(g) → 2 MoB(s) + 3 H2(g)", "electronic energy, and free energy at 200, 300 and 400 °C with each gas at 1 bar, in eV": {"rev-vdW-DF2": [-2.15, -3.48, -3.68, -3.89], "r²SCAN+rVV10": [-2.09, -3.41, -3.61, -3.82], "optB88-vdW": [-1.77, -3.1, -3.3, -3.51], "RPBE": [-1.76, -3.09, -3.29, -3.5]}, "agreement": "The functionals agree on the sign at 300 °C, where they differ by up to 0.39 eV, or 11% of its mean size."}}, "decomposition_in_the_gas": {"method": "Single points in Gaussian bases in our DFT code, on PBE0-D3(BJ) structures, for the single steps that a search with the learned potential OrbMol-v2 found likeliest. Saddles have transition-state theory's rates, and bonds that break without one a ceiling, from rejoining at every collision. The rates are for 10 Pa of the vapour in 100 Pa of N2, and are forward ones alone, so less is lost where the products rejoin. Surfaces, chains and routes of several steps aren't counted, and can be far faster. Against 5 measured rates of silanes' and aluminium alkyls' eliminations at high pressure, the rates were off by a mean factor of 18.1 in ωB97M-V, 19.8 in PBE0-D3(BJ) and 86.0 in r²SCAN-D4. As free-energy barriers, in ωB97M-V, 8 differences between them of over 0.2 eV (0.68 on average) were 29% off, and 100% had the right sign. So ωB97M-V missed our pass mark (tenfold, with differences under 50% off and 85% right in sign). No transition metal's rate was checked, nor the slowing at low pressure. These rates aren't in the simulation.", "MoCl4": {"fastest_at_400_°C": "MoCl4 → MoCl3 + Cl", "log10 of a ceiling on the calculated channels' forward rate per second at 200, 300 and 400 °C": {"ωB97M-V": [-19.1, -13.3, -9.4], "PBE0-D3(BJ)": [-20.2, -14.2, -10.2], "r²SCAN-D4": [-22.6, -16.1, -11.7], "ωB97M(2)": [-20.0, -14.1, -10.0], "CCSD(T)": [-18.8, -13.1, -9.2]}}, "B2H6": {"fastest_at_400_°C": "BH3 → BH + H2", "doubts": ["These are the rates of the route through single BH3 alone, and neither the vapour's rate nor a ceiling on it: at 300 °C it's mostly oligomers, which may decompose far faster by themselves.", "The splitting of B2H6 isn't counted as decomposition. In ωB97M-V, under 0.1% of the formula units in 10 Pa are single BH3 at 100 °C, and 12.3% at 400 °C. The total lacks their reactions with each other, and the oligomers' own channels."], "log10 of the calculated channels' forward rate per second at 200, 300 and 400 °C": {"ωB97M-V": [-31.9, -23.5, -17.6], "PBE0-D3(BJ)": [-34.6, -25.7, -19.4], "r²SCAN-D4": [-33.9, -25.1, -19.0], "ωB97M(2)": [-32.9, -24.3, -18.2], "CCSD(T)": [-30.6, -22.4, -16.6]}}}}, "simulated_growth": {"about": "Simulated every 25 °C. Growth is the metal's atoms a nm² in the last cycle, and counts from 0.15. It's unlimited, as in chemical vapour deposition, if it's over 30 or if a dose of the precursor by itself still deposits over a quarter as much after 200 to 1,900 s of it, on the shared steps, which lack any traps or routes that this cycle's add. That deposit may then still be changing, by tenfold or more. What one reactant deposits otherwise is named at about that share, and etching is a net loss of the metal. Such rates assume an endless supply of gas. Self-limited growth needn't be saturated, since the cycle may clear the residues that stop a reactant by itself. A window is where growth is self-limited, the metal's share of the deposit is within 9 at.% of the film's, the precursor doesn't go on depositing with its residues, and no foreign solid is named. One is named only if it's favoured at the end of every dose (in unlimited growth, of the precursor's), among the elements and the incomplete set of compounds, nearly all binary, that were calculated. The face also has to hold over one atom a nm² of each of its foreign elements, even if only in whole ligands, so a solid may be favoured within a window too. Of several, the one that gains most for each of its atoms is named, though another may be more stable. All four functionals put every checked deposition from a halide, a carbonyl or RuO4 too far uphill, by about half of its enthalpy's mean size, so a lack of growth, or etching, may be false even where they agree.", "doubt": "In the model all sites are alike, and each fragment and top has the best place that was found, so on this face every site can act as the step's edge, and the terraces have no paths of their own. MoCl3 leaves as fast as its vapour pressure in the model allows at 350 to 375 °C in r²SCAN+rVV10. That rate is an upper bound, and the pressure can be several powers of ten off, so any etching, onset or end of growth there is unsure. Near or below the simulated amounts of B*, DFT's layers rebuild the face or react, so their saturation is unsure, and a real face may go on reacting.", "rev-vdW-DF2": {"outcomes": {"50 to 75 °C": "no growth of Mo, with solid MoB favoured", "100 to 175 °C": "no growth of Mo, with solid MoB2 favoured", "200 to 225 °C": "self-limited growth, with solid MoB2 favoured", "250 to 525 °C": "self-limited growth, with solid MoB favoured", "550 to 650 °C": "self-limited growth"}, "°C": [100, 150, 200, 250, 300, 350, 400], "Mo in a cycle": [0, 0.016, 0.17, 1.1, 4.9, 7.6, 7.9], "Mo from the precursor alone": [0, 0, 0, 0, 0, 0, -0.0061], "at_175_°C_where_the_cycles_give_no_growth": {"left_on_each_nm2": {"BCl*": 24, "Cl*": 11, "H*": 1.3}, "most_limiting_step": "BH3* → BH2* + H*, in the dose and purge of B2H6. Its barrier on the bare face is 0.03 eV. Made ten times faster both ways, it raises the growth a few cycles later from 0.055 to 0.087, the most of 10 tried that pile up no residue. Over the last 20 of 200 more cycles the mean growth is 0.087 with that haste, and 0.055 without."}}, "r²SCAN+rVV10": {"outcomes": {"50 to 100 °C": "no growth of Mo, with solid MoB favoured", "125 to 225 °C": "no growth of Mo, with solid MoB2 favoured", "250 to 300 °C": "self-limited growth, with solid MoB2 favoured", "325 to 600 °C": "self-limited growth, with solid MoB favoured", "625 to 650 °C": "etching, with solid MoB favoured"}, "°C": [100, 150, 200, 250, 300, 350, 400], "Mo in a cycle": [0, 0, 0.037, 0.28, 1.5, 6.5, 7.6], "Mo from the precursor alone": [0, 0, 0, 0, 0, 0, 0], "at_225_°C_where_the_cycles_give_no_growth": {"left_on_each_nm2": {"BCl*": 24, "Cl*": 10, "H*": 4.0}, "most_limiting_step": "BH3* → BH2* + H*, in the dose and purge of B2H6. Its barrier on the bare face is 0.03 eV. Made ten times faster both ways, it raises the growth a few cycles later from 0.11 to 0.17, the most of 9 tried that pile up no residue. Over the last 20 of 200 more cycles the mean growth is 0.17 with that haste, and 0.11 without."}}, "optB88-vdW": {"outcomes": {"50 °C": "no growth of Mo, with solid MoB favoured", "75 to 150 °C": "no growth of Mo, with solid MoB2 favoured", "175 to 250 °C": "self-limited growth, with solid MoB2 favoured", "275 to 500 °C": "self-limited growth, with solid MoB favoured", "525 to 650 °C": "self-limited growth"}, "°C": [100, 150, 200, 250, 300, 350, 400], "Mo in a cycle": [0, 0.051, 0.47, 2.8, 7.3, 7.5, 7.7], "Mo from the precursor alone": [0, 0, 0, 0, 0, 0, -0.013], "at_150_°C_where_the_cycles_give_no_growth": {"left_on_each_nm2": {"BCl*": 24, "Cl*": 11, "H*": 1.9}, "most_limiting_step": "BH3* → BH2* + H*, in the dose and purge of B2H6. Its barrier on the bare face is 0.05 eV. Made ten times faster both ways, it raises the growth a few cycles later from 0.051 to 0.083, the most of 10 tried that pile up no residue. Over the last 20 of 200 more cycles the mean growth is 0.083 with that haste, and 0.051 without."}}, "RPBE": {"outcomes": {"50 °C": "no growth of Mo, with solid MoB favoured", "75 to 150 °C": "no growth of Mo, with solid MoB2 favoured", "175 to 200 °C": "self-limited growth, with solid MoB2 favoured", "225 to 400 °C": "self-limited growth, with solid MoB favoured", "425 to 650 °C": "etching, with solid MoB favoured"}, "°C": [100, 150, 200, 250, 300, 350, 400], "Mo in a cycle": [0, 0.052, 0.51, 3.4, 4.2, 2.8, 0.36], "Mo from the precursor alone": [0, 0, 0, -0.013, -0.1, -0.55, -2.3], "at_150_°C_where_the_cycles_give_no_growth": {"left_on_each_nm2": {"BCl*": 23, "Cl*": 7.3, "H*": 0.86, "B*": 0.64}, "most_limiting_step": "BH3* → BH2* + H*, in the dose and purge of B2H6. Its barrier on the bare face is 0.04 eV. Made ten times faster both ways, it raises the growth a few cycles later from 0.052 to 0.083, the most of 12 tried that pile up no residue. Over the last 20 of 200 more cycles the mean growth is 0.083 with that haste, and 0.052 without."}}, "rev-vdW-DF2, if every adsorbate crowds every other": {"50 °C": "no growth of Mo, with solid MoCl2 favoured", "75 to 150 °C": "no growth of Mo, with solid MoB favoured", "175 to 425 °C": "no growth of Mo, with solid MoB2 favoured", "450 to 525 °C": "self-limited growth, with solid MoB favoured", "550 to 650 °C": "no growth of Mo, with solid MoB2 favoured"}, "rev-vdW-DF2, if a metal atom can join or leave the film with one halogen, as at a kink": {"50 to 75 °C": "no growth of Mo, with solid MoB favoured", "100 to 175 °C": "no growth of Mo, with solid MoB2 favoured", "200 °C": "self-limited growth, with solid MoB2 favoured", "225 to 525 °C": "self-limited growth, with solid MoB favoured", "550 to 650 °C": "self-limited growth"}}, "one_simulated_cycle": {"about": "Cycle 4 of rev-vdW-DF2's simulation at 300 °C, on each nm². Only the largest amounts are given.", "doses": [{"dose": "MoCl4", "gases_given_off_less_taken_up": {"MoCl4(g)": -4.9, "BCl3(g)": 0.34, "BHCl2(g)": 0.0072}, "left_after_its_purge": {"BCl*": 24, "Cl*": 11}}, {"dose": "B2H6", "gases_given_off_less_taken_up": {"BH3(g)": -14, "H2(g)": 9.8, "BH2Cl(g)": 8.5, "BHCl2(g)": 4.9, "BCl3(g)": 0.08}, "left_after_its_purge": {"B*": 16, "Cl*": 8.2, "BCl*": 7.6}}]}, "simulated_window_up_to_400_°C": {"rev-vdW-DF2": "none", "r²SCAN+rVV10": "none", "optB88-vdW": "none", "RPBE": "none", "agreement": "No functional has one.", "rev-vdW-DF2, if every adsorbate crowds every other": "none", "rev-vdW-DF2, if a metal atom can join or leave the film with one halogen, as at a kink": "none", "self-limited growth, without the window's other conditions": {"rev-vdW-DF2": "200 to 400 °C", "r²SCAN+rVV10": "250 to 400 °C", "optB88-vdW": "175 to 400 °C", "RPBE": "175 to 400 °C"}}}